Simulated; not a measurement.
{"formula": "HfZr2Cu3Al3", "space_group": "Amm2", "property": "Bader charges", "method": {"name": "r²SCAN, with Bader's analysis of the density", "program": "our DFT code", "known_error": "In our tests on over 100 crystals, our DFT code's and VASP's mean charges of an element differed by 0.01 e in the median, and by about 0.3 e at most, in perchlorates, where our DFT code's match a calculation with all the electrons."}, "notes": ["Sites are numbered by element in the order of the structure's list, and are given only where an element's atoms differ by 0.05 e or more.", "A Bader charge is not an oxidation state: in a salt it's usually smaller, and in an alloy it also counts how the atoms share the space.", "Our own script averages the atoms' charges, and gives any maximum of the density on a bond between two like atoms of a non-metal or metalloid to those atoms.", "Electrons between the atoms, as in an electride, count as an atom's unless the density has a maximum there.", "The values leave out spin–orbit coupling."], "values": {"mean_charges_e": {"Hf": 1.45, "Zr": 1.45, "Cu": -2.29, "Al": 0.84}, "charges_of_unlike_sites_e": {"Cu1": -2.54, "Cu2": -2.17}, "mean_basin_volumes_Å3": {"Hf": 15.3, "Zr": 15.0, "Cu": 22.2, "Al": 11.7}}, "structure": {"cell": {"a": 3.962, "b": 11.292, "c": 6.58}, "sites": [["Hf", "2a", 0, 0, 0], ["Zr", "4d", 0, 0.2087, 0.3736], ["Cu", "2a", 0, 0, 0.5872], ["Cu", "4e", 0.5, 0.1646, 0.0812], ["Al", "2b", 0.5, 0, 0.3374], ["Al", "4e", 0.5, 0.1236, 0.7051]], "relaxed_in": "r²SCAN", "starting_structure": "a calculated one from the Open Quantum Materials Database"}, "ground_state": {"method": "r²SCAN", "program": "our DFT code", "energy_above_hull_meV_per_atom": 0, "magnetic_order": "none"}, "run_times": {"this_property": ["Our DFT code, r²SCAN single point with Bader charges (9 atoms, 648 k-points): 56 s on 4 vCPUs (AMD EPYC)."]}}